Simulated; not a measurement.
{"material": "amorphous SiO₂/largely crystalline HfO₂ with an oxide layer of 75% V and 25% Y", "family": "dipole layers between amorphous silica and largely crystalline hafnia", "design": {"dopant": "V", "codopant": "Y", "share": 25}, "added_cations_1e14_per_cm2": {"V": 5.44, "Y": 1.81}, "method": "Learned potentials made this structure. NEP89 quenched the two films, and PET-MAD relaxed them, and then, with every mass set to 25 u, melted the middle of the stack at 5000 K, held it at 3200 K for 4.5 ps, cooled it to 1400 K in 9 ps and then to 100 K, and relaxed it. r²SCAN at 500 eV (PAW, Γ point, dipole correction) then relaxed it for up to 12 steps, towards 0.12 eV/Å. Atoms tagged 0 stayed where the potentials put them, and those tagged 2 moved as one body. The undoped stacks' and crystalline oxides' values were calculated beforehand in the DFT code, with the same PAW files. A threshold shift is the vacuum step of a blank, which is the same stack with a layer of HfO₂, less this stack's.", "check_against_measurements": "This method missed its check: for six elements, differences between mean shifts were 0.32 V off, where 0.25 was allowed and predicting no change gives 0.44. That supports a large change's direction, and not its size. The other quantities are unchecked. No measured shift was compared for V. Measured with Y alone, in other stacks: −0.14 V for 0.1 nm of its oxide, and −0.22 V for 0.7 nm (Zheng et al., IEEE Transactions on Electron Devices, 2022).", "limits": "There is no silicon channel, gate metal or fixed charge, and the layer was put at the interface by hand. The potentials have no explicit long-range electrostatics. PET-MAD's energies favour large dipoles more than r²SCAN's do, so it probably exaggerates differences between layers. The slab's free faces can set its gap. The melt's height is fixed by an assumed volume for each oxide, which the added thickness mostly repeats.", "note": "This is one small glass. Its step scatters from glass to glass by 0.6 to 1.2 V, depending on the layer, so only the mean of many is a prediction. A state's shares are as the DFT code divides it among the atoms, and another division would give other shares.", "zero_of_the_shifts": "The blank only adds HfO₂ to HfO₂, which should shift nothing, yet its vacuum step lies 0.26 ± 0.05 V from that of the stack with no layer, for an unknown cause. So the zero of these shifts is unsure by about that much, and those from the blank were mostly more negative than the measured ones.", "threshold_shift_of_all_cells_V": {"mean": -0.318, "standard_error": 0.074, "cells": 126, "mean_from_the_stack_with_no_layer": -0.05}, "r2SCAN": {"vacuum_step_hafnia_less_silica_eV": -0.115, "slab_gap_eV": 0.646, "highest_filled_state_shares": {"Si": 0.0, "O": 0.96, "Hf": 0.04, "Y": 0.0, "V": 0.0}, "lowest_empty_state_shares": {"Si": 0.02, "O": 0.3, "Hf": 0.0, "Y": 0.0, "V": 0.68}, "threshold_shift_V": -1.726, "largest_force_left_eV_per_angstrom": 0.071, "dopants": {"V": {"effective_coordination_number": 3.8, "oxygen_bond_angstrom": 1.712, "share_of_its_oxygens_on_Si": 0.29, "share_of_its_oxygens_on_Hf": 0.54}, "Y": {"effective_coordination_number": 5.35, "oxygen_bond_angstrom": 2.281, "share_of_its_oxygens_on_Si": 0.27, "share_of_its_oxygens_on_Hf": 0.55}}, "Si_O_Si_bridges": 44, "oxygens_on_one_Si": 9, "O_O_bonds": 0}, "structure_from_the_learned_potentials": {"cell_angstrom": [10.5, 10.5, 30.0], "elements": "Si O O O O Si Si O O O Si O Si O O Si Si O Si Si O O O O O O O Si O O Si O O O O O O O Si O Si Si O O Si O Si O O O O Si O O O O Si O O O Si O O Si O O Si O O Si Si Si O O O O Hf O O Hf Hf O O O O O Hf O O O O O Hf O O O Hf O O O O O O Hf O O Hf Hf Hf O O O O O Hf O O Hf Hf Hf O O Hf O O Hf O O O O Hf Hf O O Hf O Hf O Hf Hf O Hf Hf O O O O O Y O O O V V O O Y O O O V O O O O V O V V O", "tags": "11111010010010001101010101001101001111001001101010010010000111100101101111211121121112111212112221221111212212122111111222222121212211222212222211111111111111111111111111", "positions_angstrom": [[6.973, 4.347, 11.86], [6.466, 8.525, 12.385], [2.342, 8.5, 11.384], [8.321, 10.081, 12.463], [8.009, 5.12, 12.787], [1.683, 9.349, 5.996], [9.131, 6.955, 9.677], [3.358, 4.165, 8.592], [4.925, 0.256, 5.754], [8.318, 8.21, 10.406], [9.61, 0.079, 6.18], [5.833, 0.377, 8.22], [2.952, 2.018, 11.427], [0.012, 7.313, 8.872], [5.95, 8.423, 5.424], [5.747, 9.278, 8.49], [8.783, 2.676, 9.958], [1.564, 2.811, 11.323], [7.364, 8.308, 6.268], [5.192, 2.253, 13.473], [2.105, 6.207, 7.839], [0.088, 4.59, 12.408], [8.967, 1.576, 6.002], [9.914, 1.318, 13.673], [4.511, 8.769, 7.545], [5.488, 8.547, 9.945], [7.072, 8.589, 7.852], [4.584, 9.181, 5.951], [9.245, 1.472, 10.969], [2.65, 0.503, 11.86], [1.116, 0.447, 8.301], [3.902, 2.606, 12.554], [8.209, 4.13, 6.692], [3.106, 8.949, 5.273], [9.071, 7.574, 12.878], [8.009, 0.41, 16.609], [7.563, 3.494, 10.632], [5.702, 0.703, 13.182], [8.014, 2.541, 6.924], [8.266, 6.064, 8.593], [8.083, 8.549, 12.003], [0.682, 6.831, 7.468], [0.907, 7.991, 6.389], [0.266, 9.978, 12.075], [5.641, 9.588, 13.414], [1.533, 2.036, 8.286], [9.574, 0.579, 12.279], [8.243, 2.182, 8.496], [1.653, 5.242, 10.346], [2.145, 10.183, 7.308], [6.48, 2.259, 6.517], [1.64, 9.933, 11.235], [10.131, 0.107, 7.738], [10.202, 5.732, 6.812], [6.241, 3.339, 12.862], [7.892, 6.78, 6.099], [8.597, 5.654, 7.043], [3.987, 2.076, 7.326], [8.492, 9.428, 5.861], [9.531, 6.078, 10.939], [0.663, 4.111, 10.997], [3.978, 6.382, 9.64], [10.086, 3.637, 9.856], [5.31, 1.259, 6.958], [0.48, 10.253, 5.302], [3.608, 1.984, 9.939], [3.064, 2.584, 8.524], [1.267, 10.295, 9.736], [4.174, 6.911, 12.174], [2.675, 5.5, 9.159], [3.077, 8.022, 12.767], [9.464, 5.826, 12.604], [9.889, 7.304, 19.932], [5.799, 3.754, 17.975], [1.999, 9.271, 22.913], [2.034, 7.05, 19.412], [8.377, 1.884, 20.611], [10.18, 9.344, 16.513], [8.997, 9.271, 22.912], [5.383, 7.199, 20.801], [0.096, 7.785, 18.075], [3.749, 8.945, 24.726], [8.141, 5.55, 18.497], [9.056, 9.279, 18.652], [0.278, 5.15, 21.142], [1.994, 1.298, 22.712], [6.474, 5.723, 17.432], [7.251, 7.803, 20.735], [9.957, 5.885, 14.267], [5.498, 4.02, 22.912], [4.03, 2.628, 20.38], [8.999, 4.023, 22.915], [4.17, 3.413, 16.671], [5.428, 6.152, 19.131], [3.748, 1.252, 24.666], [0.247, 6.504, 24.676], [3.75, 10.384, 23.195], [9.682, 3.974, 16.447], [7.248, 6.503, 24.671], [1.999, 4.023, 22.91], [2.451, 4.326, 16.208], [7.637, 0.03, 21.016], [2.778, 0.296, 20.152], [10.396, 3.23, 18.212], [0.251, 3.693, 24.725], [3.927, 8.522, 20.868], [5.498, 7.799, 24.302], [0.247, 10.386, 23.196], [5.397, 4.118, 19.96], [7.247, 3.693, 24.727], [7.465, 5.303, 15.629], [0.247, 8.947, 24.725], [8.996, 1.299, 22.715], [0.722, 5.121, 18.395], [2.847, 5.971, 17.127], [6.171, 9.183, 14.879], [6.692, 2.644, 20.387], [8.857, 5.572, 20.324], [8.843, 8.964, 20.622], [8.997, 7.799, 24.302], [8.999, 6.55, 22.718], [3.749, 6.503, 24.674], [5.497, 2.548, 24.301], [5.496, 1.298, 22.715], [0.248, 1.253, 24.668], [1.99, 5.136, 20.083], [7.246, 8.944, 24.726], [9.324, 1.374, 18.855], [5.496, 6.546, 22.718], [1.44, 2.831, 19.572], [8.998, 2.548, 24.301], [1.997, 7.8, 24.306], [3.91, 5.328, 21.076], [6.993, 5.163, 21.083], [0.248, 5.138, 23.203], [5.499, 9.27, 22.91], [3.749, 5.137, 23.2], [7.249, 1.252, 24.672], [2.012, 8.886, 20.461], [7.249, 5.135, 23.2], [1.997, 6.55, 22.721], [1.998, 2.548, 24.298], [7.249, 10.386, 23.198], [3.748, 3.694, 24.726], [1.467, 7.382, 16.58], [3.377, 4.587, 18.615], [1.764, 2.331, 14.659], [1.425, 9.323, 18.557], [0.252, 8.026, 14.795], [6.564, 7.803, 17.3], [3.247, 1.724, 17.75], [1.552, 10.237, 15.017], [9.33, 0.13, 17.414], [2.883, 1.838, 19.476], [9.445, 6.886, 16.573], [4.898, 2.526, 15.03], [2.708, 9.904, 16.928], [4.683, 5.442, 16.388], [6.168, 5.628, 11.074], [0.231, 9.74, 21.13], [9.124, 5.418, 15.758], [4.083, 9.156, 13.33], [9.268, 3.607, 19.844], [4.964, 10.193, 17.214], [3.943, 8.021, 16.452], [5.485, 8.798, 16.475], [2.029, 7.464, 13.778], [0.679, 1.247, 14.99], [5.115, 6.971, 10.761], [0.191, 1.486, 16.744]]}, "structure_after_r2SCAN": {"cell_angstrom": [10.5, 10.5, 30.0], "elements": "Si O O O O Si Si O O O Si O Si O O Si Si O Si Si O O O O O O O Si O O Si O O O O O O O Si O Si Si O O Si O Si O O O O Si O O O O Si O O O Si O O Si O O Si O O Si Si Si O O O O Hf O O Hf Hf O O O O O Hf O O O O O Hf O O O Hf O O O O O O Hf O O Hf Hf Hf O O O O O Hf O O Hf Hf Hf O O Hf O O Hf O O O O Hf Hf O O Hf O Hf O Hf Hf O Hf Hf O O O O O Y O O O V V O O Y O O O V O O O O V O V V O", "tags": "11111010010010001101010101001101001111001001101010010010000111100101101111211121121112111212112221221111212212122111111222222121212211222212222211111111111111111111111111", "positions_angstrom": [[6.943, 4.343, 11.85], [6.402, 8.539, 12.356], [2.318, 8.518, 11.354], [8.254, 10.1, 12.398], [7.99, 5.117, 12.751], [1.683, 9.349, 5.996], [9.124, 6.962, 9.675], [3.358, 4.165, 8.592], [4.925, 0.256, 5.754], [8.279, 8.202, 10.386], [9.61, 0.079, 6.18], [5.833, 0.377, 8.22], [2.905, 2.035, 11.416], [0.012, 7.313, 8.872], [5.95, 8.423, 5.424], [5.747, 9.278, 8.49], [8.762, 2.695, 9.954], [1.52, 2.82, 11.268], [7.364, 8.308, 6.268], [5.12, 2.283, 13.452], [2.105, 6.207, 7.839], [0.066, 4.606, 12.405], [8.967, 1.576, 6.002], [9.842, 1.335, 13.635], [4.511, 8.769, 7.545], [5.471, 8.558, 9.944], [7.072, 8.589, 7.852], [4.584, 9.181, 5.951], [9.232, 1.485, 10.94], [2.588, 0.529, 11.867], [1.116, 0.447, 8.301], [3.842, 2.66, 12.527], [8.209, 4.13, 6.692], [3.106, 8.949, 5.273], [9.0, 7.59, 12.858], [7.894, 0.508, 16.591], [7.521, 3.495, 10.614], [5.617, 0.737, 13.114], [8.014, 2.541, 6.924], [8.266, 6.064, 8.593], [8.022, 8.56, 11.977], [0.682, 6.831, 7.468], [0.907, 7.991, 6.389], [0.21, 9.971, 12.052], [5.582, 9.626, 13.375], [1.533, 2.036, 8.286], [9.522, 0.582, 12.252], [8.243, 2.182, 8.496], [1.646, 5.256, 10.34], [2.145, 10.183, 7.308], [6.48, 2.259, 6.517], [1.598, 9.946, 11.236], [10.131, 0.107, 7.738], [10.202, 5.732, 6.812], [6.186, 3.358, 12.843], [7.892, 6.78, 6.099], [8.597, 5.654, 7.043], [3.987, 2.076, 7.326], [8.492, 9.428, 5.861], [9.548, 6.105, 10.94], [0.633, 4.139, 10.988], [3.973, 6.4, 9.638], [10.047, 3.678, 9.845], [5.31, 1.259, 6.958], [0.48, 10.253, 5.302], [3.592, 1.975, 9.938], [3.064, 2.584, 8.524], [1.249, 10.294, 9.729], [4.133, 6.914, 12.158], [2.675, 5.5, 9.159], [3.028, 8.031, 12.747], [9.438, 5.843, 12.603], [9.807, 7.377, 19.863], [5.711, 3.831, 17.898], [1.889, 9.332, 22.816], [1.938, 7.087, 19.312], [8.29, 1.955, 20.536], [10.097, 9.462, 16.408], [8.887, 9.332, 22.815], [5.288, 7.264, 20.718], [-0.016, 7.876, 18.013], [3.639, 9.006, 24.629], [8.06, 5.672, 18.379], [8.946, 9.332, 18.565], [0.164, 5.202, 21.04], [1.884, 1.359, 22.615], [6.356, 5.799, 17.371], [7.153, 7.862, 20.657], [9.902, 5.915, 14.257], [5.388, 4.08, 22.815], [3.933, 2.669, 20.311], [8.889, 4.084, 22.818], [4.046, 3.476, 16.631], [5.308, 6.211, 19.046], [3.638, 1.313, 24.569], [0.137, 6.565, 24.58], [3.64, 10.444, 23.098], [9.512, 4.025, 16.401], [7.138, 6.564, 24.574], [1.889, 4.083, 22.813], [2.349, 4.404, 16.139], [7.549, 0.106, 20.897], [2.673, 0.337, 20.076], [10.307, 3.285, 18.14], [0.141, 3.754, 24.628], [3.812, 8.567, 20.79], [5.388, 7.859, 24.205], [0.137, 10.446, 23.099], [5.295, 4.167, 19.888], [7.137, 3.754, 24.63], [7.361, 5.449, 15.535], [0.137, 9.007, 24.628], [8.886, 1.36, 22.618], [0.642, 5.146, 18.319], [2.75, 6.041, 17.084], [6.112, 9.273, 14.848], [6.611, 2.712, 20.304], [8.756, 5.643, 20.225], [8.734, 9.029, 20.554], [8.887, 7.86, 24.206], [8.889, 6.611, 22.621], [3.639, 6.563, 24.577], [5.387, 2.608, 24.204], [5.386, 1.359, 22.618], [0.138, 1.313, 24.571], [1.894, 5.18, 20.022], [7.136, 9.005, 24.629], [9.277, 1.418, 18.792], [5.386, 6.607, 22.621], [1.334, 2.864, 19.523], [8.888, 2.608, 24.204], [1.887, 7.861, 24.209], [3.809, 5.383, 20.986], [6.882, 5.245, 20.974], [0.138, 5.198, 23.106], [5.389, 9.33, 22.813], [3.639, 5.197, 23.104], [7.139, 1.312, 24.576], [1.899, 8.918, 20.409], [7.138, 5.196, 23.103], [1.887, 6.611, 22.624], [1.888, 2.608, 24.201], [7.139, 10.446, 23.102], [3.638, 3.754, 24.629], [1.387, 7.478, 16.529], [3.278, 4.604, 18.54], [1.698, 2.385, 14.604], [1.311, 9.382, 18.499], [0.188, 8.085, 14.759], [6.444, 7.887, 17.265], [3.126, 1.773, 17.684], [1.512, 10.291, 14.941], [9.23, 0.197, 17.365], [2.779, 1.883, 19.414], [9.358, 7.003, 16.488], [4.806, 2.551, 15.001], [2.601, 9.958, 16.885], [4.573, 5.512, 16.33], [6.139, 5.644, 11.073], [0.124, 9.808, 21.037], [9.011, 5.5, 15.74], [4.032, 9.168, 13.292], [9.139, 3.683, 19.711], [4.857, 10.263, 17.212], [3.858, 8.113, 16.361], [5.389, 8.894, 16.438], [1.96, 7.474, 13.731], [0.622, 1.292, 14.941], [5.099, 6.986, 10.773], [0.124, 1.553, 16.668]]}, "run_times": ["melt and quench of 2 cells with the learned potential PET-MAD, 64 runs (170 atoms): 2,615 to 6,395 s each on 4 vCPUs (AMD EPYC, Intel Xeon).", "r²SCAN relaxation, 128 runs (170 atoms): 99 to 728 s each on 16 vCPUs (AMD EPYC, Intel Xeon).", "HSE06 single point, 4 runs (170 atoms): 606 to 1,028 s each on 16 vCPUs (AMD EPYC, Intel Xeon)."]}